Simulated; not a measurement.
{"formula": "C16H15BrCl3NO2", "space_group": "P-1", "property": "spin–orbit splittings at the band edges", "method": {"name": "r²SCAN with spin–orbit coupling", "program": "dft", "known_error": "In our tests on 11 semiconductors with no atom heavier than tellurium, r²SCAN's split-off energies were typically 5% under the measured ones (in Carrier and Wei, arXiv:cond-mat/0403409), while its gaps are usually too narrow, and its spin splittings have had only one test against measurement (Sakano et al., arXiv:1205.3005)."}, "notes": ["The bands, and so the gap, were made self-consistent with spin–orbit coupling, with no atom moved.", "The crystal has an inversion, which with time reversal keeps every level twofold, so no band's spins are split.", "Coordinates of k are in the reciprocal axes of the conventional cell.", "The remaining notes are on the crystal's structure and ground state.", "In a crystal of molecules, the gap in r²SCAN+rVV10 was typically 35 to 45% narrower than by G₀W₀ in our tests."], "structure": {"cell": {"a": 7.332, "b": 9.922, "c": 12.193, "alpha": 76.22, "beta": 80.75, "gamma": 77.05}, "sites": [["C", "2i", 0.0485, 0.2763, 0.4113], ["C", "2i", 0.0858, 0.04, 0.3566], ["C", "2i", 0.0896, 0.9231, 0.6734], ["C", "2i", 0.1028, 0.6709, 0.6705], ["C", "2i", 0.1632, 0.1315, 0.4068], ["C", "2i", 0.2175, 0.5304, 0.6549], ["C", "2i", 0.2204, 0.7855, 0.6601], ["C", "2i", 0.2283, 0.3807, 0.8612], ["C", "2i", 0.2646, 0.408, 0.7424], ["C", "2i", 0.26, 0.6954, 0.1488], ["C", "2i", 0.2856, 0.2436, 0.9193], ["C", "2i", 0.2871, 0.4887, 0.5538], ["C", "2i", 0.3611, 0.7418, 0.747], ["C", "2i", 0.3603, 0.2958, 0.6879], ["C", "2i", 0.3781, 0.1325, 0.8657], ["C", "2i", 0.4175, 0.1586, 0.7482], ["H", "2i", 0.0191, 0.7311, 0.5011], ["H", "2i", 0.0316, 0.6569, 0.7575], ["H", "2i", 0.1433, 0.3507, 0.3983], ["H", "2i", 0.1458, 0.9967, 0.706], ["H", "2i", 0.1733, 0.9381, 0.3492], ["H", "2i", 0.1564, 0.4631, 0.906], ["H", "2i", 0.2901, 0.7226, 0.8337], ["H", "2i", 0.283, 0.5495, 0.4679], ["H", "2i", 0.3427, 0.9014, 0.5223], ["H", "2i", 0.4024, 0.7007, 0.1584], ["H", "2i", 0.4199, 0.0272, 0.9156], ["H", "2i", 0.4414, 0.8248, 0.7383], ["H", "2i", 0.453, 0.2973, 0.5141], ["H", "2i", 0.4591, 0.6452, 0.7338], ["H", "2i", 0.4885, 0.0741, 0.705], ["O", "2i", 0.314, 0.0898, 0.4481], ["O", "2i", 0.3186, 0.8049, 0.5469], ["N", "2i", 0.3715, 0.3488, 0.5733], ["Br", "2i", 0.235, 0.2014, 0.0811], ["Cl", "2i", 0.1219, 0.7019, 0.2819], ["Cl", "2i", 0.1746, 0.842, 0.0438], ["Cl", "2i", 0.2669, 0.5335, 0.1096]], "relaxed_in": "r²SCAN+rVV10", "starting_structure": "a measured one from the Crystallography Open Database"}, "values": {"r²SCAN_gap_without_the_coupling_eV": 2.03, "r²SCAN_gap_with_the_coupling_eV": 2.03, "valence_top_at": "near k = (0.12, 0.54, 0.08)", "conduction_bottom_at": "zone-boundary point k = (0.5, 0.5, 0.5)", "valence_spin_splitting_meV": 0, "valence_spin_splitting_coefficient_α_eV_Å": 0, "conduction_spin_splitting_meV": 0, "conduction_spin_splitting_coefficient_α_eV_Å": 0}, "ground_state": {"method": "r²SCAN+rVV10", "program": "dft", "energy_above_hull_meV_per_atom": 257, "magnetic_order": "none"}, "notes_on_the_results": {"notes": ["Without the coupling, neither edge is a threefold level that lies clear of the other bands, so no split-off energy is given.", "The remaining notes are on the crystal's structure and ground state.", "Its volume ends 7% smaller than in the measured structure from which it began. The calculation leaves out thermal and zero-point expansion."]}, "run_times": {"this_property": ["r²SCAN single point, 2 runs (76 atoms): 6 s (12 k-points) and 18 s (60 k-points) on 16 vCPUs (AMD EPYC).", "r²SCAN single point with band energies, 3 runs (76 atoms, 12 k-points): from 10 s (bands at 15 k-points) to 33 s (bands at 54 k-points) on 16 vCPUs, summing to 68 s.", "r²SCAN+SOC single point with band energies (76 atoms, 12 k-points, with a search for the band edges over many further k-points): 62 s on 16 vCPUs (Intel Xeon).", "Together these used 41 vCPU-minutes."]}}